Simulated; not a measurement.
{"material": "amorphous SiO₂/largely crystalline HfO₂ with an oxide layer of 75% Dy and 25% La", "family": "dipole layers between amorphous silica and largely crystalline hafnia", "design": {"dopant": "La", "codopant": "Dy", "share": 75}, "added_cations_1e14_per_cm2": {"Dy": 5.44, "La": 1.81}, "method": "Learned potentials made this structure. NEP89 quenched the two films, and PET-MAD relaxed them, and then, with every mass set to 25 u, melted the middle of the stack at 5000 K, held it at 3200 K for 4.5 ps, cooled it to 1400 K in 9 ps and then to 100 K, and relaxed it. r²SCAN in our DFT code at 500 eV (PAW, Γ point, dipole correction) then relaxed it for up to 12 steps, towards 0.12 eV/Å. Atoms tagged 0 stayed where the potentials put them, and those tagged 2 moved as one body. The undoped stacks' and crystalline oxides' values were calculated beforehand in our DFT code, with the same PAW files. A threshold shift is the vacuum step of a blank, which is the same stack with a layer of HfO₂, less this stack's. The learned potential is poor for open 4f shells, so it melted Y in place of Dy, and only the DFT relaxation tells the two apart. There Dy is trivalent, with its 4f electrons held in the core, so their levels are left out of the gap.", "check_against_measurements": "This method missed its check: for six elements, differences between mean shifts were 0.32 V off, where 0.25 was allowed and predicting no change gives 0.44. That supports a large change's direction, and not its size. The other quantities are unchecked. Measured with Dy alone, in other stacks: about −0.25 V from a 1 nm cap, of which an unknown share reached the interface (Van Elshocht et al., Journal of Vacuum Science and Technology B 27, 209, 2009).", "limits": "There is no silicon channel, gate metal or fixed charge, and the layer was put at the interface by hand. The potentials have no explicit long-range electrostatics. PET-MAD's energies favour large dipoles more than r²SCAN's do, so it probably exaggerates differences between layers. The slab's free faces can set its gap. The melt's height is fixed by an assumed volume for each oxide, which the added thickness mostly repeats.", "note": "This is one small glass. Its step scatters from glass to glass by 0.6 to 1.2 V, depending on the layer, so only the mean of many is a prediction. A state's shares are as our DFT code divides it among the atoms, and another division would give other shares.", "caution": "Some of these results are doubtful; see the notes after them.", "zero_of_the_shifts": "The blank only adds HfO₂ to HfO₂, which should shift nothing, yet its vacuum step lies 0.26 ± 0.05 V from that of the stack with no layer, for an unknown cause. So the zero of these shifts is unsure by about that much, and those from the blank were mostly more negative than the measured ones.", "threshold_shift_of_all_cells_V": {"mean": -0.403, "standard_error": 0.076, "cells": 128, "mean_from_the_stack_with_no_layer": -0.138}, "r2SCAN": {"vacuum_step_hafnia_less_silica_eV": -0.881, "slab_gap_eV": 4.244, "highest_filled_state_shares": {"O": 0.96, "Si": 0.0, "Hf": 0.03, "Dy": 0.01, "La": 0.0}, "lowest_empty_state_shares": {"O": 0.39, "Si": 0.0, "Hf": 0.6, "Dy": 0.0, "La": 0.0}, "threshold_shift_V": -0.795, "largest_force_left_eV_per_angstrom": 0.069, "dopants": {"Dy": {"effective_coordination_number": 5.38, "oxygen_bond_angstrom": 2.267, "share_of_its_oxygens_on_Si": 0.29, "share_of_its_oxygens_on_Hf": 0.79}, "La": {"effective_coordination_number": 5.91, "oxygen_bond_angstrom": 2.445, "share_of_its_oxygens_on_Si": 0.25, "share_of_its_oxygens_on_Hf": 0.83}}, "Si_O_Si_bridges": 44, "oxygens_on_one_Si": 8, "O_O_bonds": 0}, "structure_from_the_learned_potentials": {"cell_angstrom": [10.5, 10.5, 29.0], "elements": "O O O O Si O O Si Si Si O O Si O O O O Si Si O O O O O Si Si O Si O O O O O Si Si Si O Si Si Si Si O O O O O O Si O O O O O O O O O O Si Si Si O O Si O O Si O O O Si O O O Hf O O Hf O O O Hf O O Hf O Hf Hf O O O O Hf Hf Hf O O O Hf Hf O O O O O O O Hf Hf Hf Hf O O Hf Hf O O O O Hf O O Hf Hf O Hf O Hf O O O Hf O O O O O O Hf O O O O O O O O O Dy O Dy La Dy O Dy O Dy Dy O O O O O La", "tags": "01001011111001110110111010011010100000000111001001101010000100000110111021211212122221222112111221122222221111111222111112112112121212122222121111111111111111111111", "positions_angstrom": [[6.782, 2.084, 7.292], [8.093, 8.112, 10.77], [2.41, 1.189, 8.089], [6.141, 0.869, 5.053], [9.248, 5.344, 13.76], [6.708, 7.78, 6.321], [6.371, 6.601, 11.953], [0.078, 0.692, 11.276], [10.152, 5.388, 9.544], [7.673, 7.498, 12.243], [2.315, 3.414, 12.025], [4.824, 8.987, 5.174], [7.979, 6.825, 6.739], [7.642, 1.092, 12.552], [4.819, 6.034, 9.767], [4.902, 4.332, 15.895], [10.348, 5.186, 7.974], [2.548, 0.309, 9.457], [8.776, 7.202, 9.632], [9.706, 1.882, 7.695], [1.52, 0.836, 10.588], [8.176, 3.893, 17.966], [10.404, 6.988, 9.902], [5.014, 4.557, 7.489], [5.223, 0.852, 10.983], [10.426, 5.354, 6.359], [1.465, 5.712, 5.907], [0.736, 3.628, 11.881], [2.176, 9.291, 9.086], [2.702, 5.34, 8.185], [0.394, 4.295, 10.459], [10.083, 3.88, 5.802], [10.484, 2.157, 12.059], [9.359, 0.531, 8.529], [7.016, 2.098, 5.679], [4.957, 0.007, 5.781], [5.346, 5.989, 5.231], [6.513, 0.741, 8.149], [1.21, 9.049, 7.813], [5.143, 7.518, 5.841], [9.977, 2.309, 6.148], [8.525, 5.557, 9.826], [10.463, 9.952, 12.326], [9.605, 0.459, 14.597], [9.336, 6.486, 5.864], [7.905, 10.429, 8.168], [3.927, 0.241, 10.22], [2.366, 6.455, 7.058], [0.948, 1.643, 5.814], [7.498, 8.574, 13.436], [6.207, 1.109, 9.709], [7.331, 5.355, 6.928], [9.62, 5.775, 15.276], [8.602, 1.874, 5.339], [3.807, 3.633, 9.778], [1.222, 7.476, 7.603], [6.362, 3.542, 5.279], [3.753, 7.246, 6.704], [2.174, 0.802, 6.493], [4.857, 6.315, 11.41], [5.979, 4.816, 6.209], [10.334, 9.829, 8.088], [5.356, 10.391, 7.378], [4.13, 4.898, 8.806], [1.809, 9.721, 6.465], [3.895, 7.47, 11.916], [3.839, 3.528, 11.41], [3.577, 0.885, 5.673], [9.462, 0.727, 10.125], [4.474, 4.851, 12.058], [0.244, 9.983, 13.978], [8.545, 7.534, 8.059], [7.651, 5.59, 22.121], [9.437, 6.897, 20.316], [2.399, 6.71, 22.418], [9.2, 9.844, 19.887], [0.996, 6.692, 17.366], [9.401, 1.458, 22.419], [0.42, 4.838, 19.136], [7.649, 8.117, 21.929], [2.493, 10.312, 16.691], [4.149, 4.126, 23.518], [4.141, 2.869, 21.935], [5.9, 8.082, 23.881], [2.399, 1.461, 22.419], [4.039, 5.541, 18.025], [5.902, 6.708, 22.413], [4.149, 9.375, 23.516], [2.402, 5.276, 23.947], [2.143, 1.373, 20.355], [0.297, 8.654, 14.936], [0.646, 8.116, 21.932], [4.131, 1.76, 19.756], [3.571, 3.73, 17.229], [4.358, 5.115, 19.94], [5.903, 5.274, 23.941], [0.648, 2.867, 21.936], [7.304, 1.284, 18.067], [6.756, 10.444, 13.852], [5.901, 1.458, 22.418], [9.4, 2.831, 23.889], [2.397, 8.083, 23.887], [5.9, 0.022, 23.944], [2.401, 0.024, 23.945], [4.149, 0.344, 22.125], [7.649, 2.866, 21.933], [5.589, 6.69, 20.287], [0.739, 6.922, 19.358], [7.538, 2.668, 19.492], [0.887, 3.078, 19.88], [4.358, 8.373, 19.642], [2.959, 3.614, 19.408], [7.14, 1.808, 15.136], [0.65, 9.372, 23.516], [7.65, 9.371, 23.514], [9.401, 0.021, 23.946], [6.833, 6.42, 15.939], [4.954, 10.105, 14.75], [6.184, 8.854, 18.994], [8.451, 0.95, 16.505], [1.275, 8.855, 18.848], [7.651, 0.342, 22.127], [1.938, 8.419, 16.603], [8.049, 8.304, 19.625], [9.399, 8.08, 23.884], [0.32, 0.089, 19.12], [7.433, 9.788, 15.901], [7.652, 4.124, 23.514], [6.0, 1.42, 20.366], [9.399, 5.274, 23.943], [3.129, 7.732, 15.16], [0.651, 4.123, 23.52], [8.785, 7.762, 17.913], [5.899, 2.834, 23.886], [3.855, 8.13, 17.682], [0.651, 0.34, 22.126], [0.652, 5.588, 22.127], [2.399, 2.833, 23.891], [9.402, 6.707, 22.414], [4.141, 8.118, 21.931], [9.504, 2.046, 20.167], [4.149, 5.592, 22.126], [1.87, 3.572, 16.293], [2.632, 6.676, 20.227], [4.731, 2.223, 11.74], [0.821, 2.019, 18.239], [5.715, 3.77, 19.558], [10.466, 4.41, 13.101], [8.794, 2.368, 13.64], [7.963, 4.373, 13.908], [4.728, 6.604, 16.196], [3.474, 9.25, 13.24], [10.399, 4.514, 16.993], [4.289, 1.953, 17.741], [8.56, 7.825, 15.829], [3.999, 10.286, 19.366], [1.152, 1.406, 16.07], [7.09, 4.188, 15.99], [8.931, 6.583, 12.786], [10.129, 0.032, 17.252], [9.629, 2.669, 15.9], [5.467, 10.26, 12.15], [1.662, 0.264, 14.082], [5.097, 10.319, 17.072]]}, "structure_after_r2SCAN": {"cell_angstrom": [10.5, 10.5, 29.0], "elements": "O O O O Si O O Si Si Si O O Si O O O O Si Si O O O O O Si Si O Si O O O O O Si Si Si O Si Si Si Si O O O O O O Si O O O O O O O O O O Si Si Si O O Si O O Si O O O Si O O O Hf O O Hf O O O Hf O O Hf O Hf Hf O O O O Hf Hf Hf O O O Hf Hf O O O O O O O Hf Hf Hf Hf O O Hf Hf O O O O Hf O O Hf Hf O Hf O Hf O O O Hf O O O O O O Hf O O O O O O O O O Dy O Dy La Dy O Dy O Dy Dy O O O O O La", "tags": "01001011111001110110111010011010100000000111001001101010000100000110111021211212122221222112111221122222221111111222111112112112121212122222121111111111111111111111", "positions_angstrom": [[6.782, 2.084, 7.292], [8.079, 8.223, 10.667], [2.41, 1.189, 8.089], [6.141, 0.869, 5.053], [9.243, 5.526, 13.62], [6.708, 7.78, 6.321], [6.372, 6.74, 11.904], [0.101, 0.795, 11.224], [10.182, 5.432, 9.537], [7.671, 7.655, 12.158], [2.351, 3.516, 12.057], [4.824, 8.987, 5.174], [7.979, 6.825, 6.739], [7.461, 1.284, 12.333], [4.824, 6.049, 9.74], [4.885, 4.646, 15.67], [10.348, 5.186, 7.974], [2.569, 0.318, 9.447], [8.793, 7.237, 9.625], [9.706, 1.882, 7.695], [1.559, 0.883, 10.574], [8.224, 4.268, 17.774], [10.424, 7.036, 9.881], [5.014, 4.557, 7.489], [5.262, 0.875, 10.952], [10.426, 5.354, 6.359], [1.465, 5.712, 5.907], [0.778, 3.723, 11.852], [2.177, 9.301, 9.086], [2.702, 5.34, 8.185], [0.488, 4.35, 10.402], [10.083, 3.88, 5.802], [10.503, 2.263, 11.995], [9.359, 0.531, 8.529], [7.016, 2.098, 5.679], [4.957, 0.007, 5.781], [5.346, 5.989, 5.231], [6.513, 0.741, 8.149], [1.21, 9.049, 7.813], [5.143, 7.518, 5.841], [9.977, 2.309, 6.148], [8.56, 5.593, 9.852], [10.419, 10.03, 12.218], [9.586, 0.728, 14.381], [9.336, 6.486, 5.864], [7.905, 10.429, 8.168], [3.959, 0.263, 10.178], [2.366, 6.455, 7.058], [0.948, 1.643, 5.814], [7.543, 8.746, 13.334], [6.211, 1.177, 9.677], [7.331, 5.355, 6.928], [9.583, 5.989, 15.123], [8.602, 1.874, 5.339], [3.811, 3.64, 9.786], [1.222, 7.476, 7.603], [6.362, 3.542, 5.279], [3.753, 7.246, 6.704], [2.174, 0.802, 6.493], [4.877, 6.337, 11.38], [5.979, 4.816, 6.209], [10.334, 9.829, 8.088], [5.356, 10.391, 7.378], [4.13, 4.898, 8.806], [1.809, 9.721, 6.465], [3.842, 7.422, 11.888], [3.873, 3.549, 11.416], [3.577, 0.885, 5.673], [9.471, 0.821, 10.097], [4.6, 4.844, 12.025], [0.206, 10.179, 13.848], [8.545, 7.534, 8.059], [7.68, 5.926, 21.858], [9.439, 7.225, 20.072], [2.428, 7.046, 22.155], [9.206, 10.161, 19.615], [0.984, 7.018, 17.156], [9.43, 1.794, 22.156], [0.455, 5.175, 18.928], [7.678, 8.453, 21.666], [2.426, 10.663, 16.521], [4.178, 4.462, 23.255], [4.17, 3.205, 21.672], [5.928, 8.418, 23.618], [2.428, 1.797, 22.156], [4.016, 5.87, 17.763], [5.93, 7.044, 22.15], [4.177, 9.711, 23.253], [2.431, 5.612, 23.685], [2.152, 1.705, 20.08], [0.234, 8.894, 14.84], [0.675, 8.452, 21.669], [4.15, 2.102, 19.5], [3.527, 4.057, 16.97], [4.377, 5.464, 19.67], [5.931, 5.61, 23.678], [0.676, 3.203, 21.674], [7.294, 1.687, 17.811], [6.711, 10.604, 13.718], [5.929, 1.795, 22.155], [9.429, 3.167, 23.626], [2.426, 8.419, 23.624], [5.928, 0.359, 23.681], [2.429, 0.361, 23.682], [4.178, 0.68, 21.863], [7.678, 3.202, 21.671], [5.616, 7.034, 20.019], [0.74, 7.25, 19.135], [7.562, 3.026, 19.265], [0.913, 3.41, 19.631], [4.357, 8.713, 19.404], [2.977, 3.948, 19.157], [7.073, 1.988, 14.9], [0.678, 9.708, 23.254], [7.679, 9.707, 23.252], [9.429, 0.357, 23.683], [6.82, 6.678, 15.729], [4.918, 10.243, 14.569], [6.179, 9.208, 18.748], [8.43, 1.217, 16.287], [1.276, 9.191, 18.624], [7.679, 0.678, 21.864], [1.914, 8.743, 16.436], [8.038, 8.626, 19.392], [9.428, 8.416, 23.621], [0.323, 0.442, 18.882], [7.425, 10.028, 15.727], [7.68, 4.461, 23.251], [6.021, 1.778, 20.105], [9.427, 5.61, 23.68], [3.059, 8.004, 14.959], [0.679, 4.459, 23.258], [8.766, 8.059, 17.698], [5.927, 3.17, 23.623], [3.858, 8.467, 17.438], [0.679, 0.676, 21.863], [0.68, 5.925, 21.865], [2.427, 3.169, 23.628], [9.43, 7.044, 22.152], [4.17, 8.455, 21.669], [9.542, 2.34, 19.921], [4.177, 5.928, 21.864], [1.845, 3.868, 16.003], [2.66, 7.019, 19.972], [4.69, 2.196, 11.749], [0.777, 2.418, 17.958], [5.752, 4.139, 19.298], [10.447, 4.549, 12.993], [8.655, 2.58, 13.399], [7.918, 4.607, 13.723], [4.706, 6.91, 15.959], [3.409, 9.348, 13.038], [10.375, 4.762, 16.814], [4.309, 2.314, 17.492], [8.551, 8.064, 15.627], [4.018, 10.63, 19.126], [1.106, 1.723, 15.802], [7.077, 4.48, 15.812], [8.968, 6.766, 12.641], [10.126, 0.371, 17.024], [9.518, 2.948, 15.664], [5.489, 10.194, 12.022], [1.636, 0.437, 13.891], [5.082, 10.647, 16.86]]}, "notes_on_the_results": {"known_limit": "Where our DFT code holds a lanthanide's 4f shell in the core, it uses pslibrary's PAW files with an added f projector. That projector was set by agreement with VASP, so a repeat in VASP isn't wholly independent. "}, "run_times": ["melt and quench of 2 cells with the learned potential PET-MAD, 64 runs (164 atoms): 2,496 to 7,906 s each on 4 vCPUs (AMD EPYC, Intel Xeon).", "r²SCAN relaxation in our DFT code, 128 runs (164 atoms): 144 to 1,318 s each on 16 vCPUs (AMD EPYC, Intel Xeon).", "HSE06 single point in our DFT code, 4 runs (164 atoms): 440 to 667 s each on 16 vCPUs (AMD EPYC)."]}